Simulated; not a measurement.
{"material": "P-3m1 PtSe₂(0001) on Im-3m Cs(110)", "family": "joints between two conductors", "design": {"substrate": "Cs", "film": "PtSe2", "fit": 1}, "method": "One abrupt interface between two stoichiometric slabs in vacuum, at 0 K, with the film strained to the substrate. Indices are on the axes of each space group's standard setting. Each crystal was relaxed beforehand in r²SCAN+rVV10 in VASP. The learned potential PET-MAD ranked its faces and endings, and with D3 chose the arrangement, and but for magnetic metals and some other magnets set the film's thinning and inner displacements and each slab's far face, which DFT holds as they are. r²SCAN+rVV10 in our DFT code (PAW, 480 eV, dipole correction) relaxed up to 6 Å on each side of the interface, and the same atoms of each slab alone, for up to three pairs of endings. The values are those of the pair with the highest work of separation less the cost of its two cuts, which is the potential's less what the bare slabs gain in DFT.", "check_against_measurements": {"summary": "The works were compared with published values for 30 pairs. The 6 pairs of solid elements, whose values rest on estimated surface energies, were 0.27 J/m² off (root mean square), but the 24 of a metal on a carbide, nitride or boride, mostly measured as liquid drops and then raised by 28% (the median by which the solid metals' calculated surface energies exceed their liquids' measured surface tensions), were 1.3 J/m² too high on average, and their differences hardly beat predicting none (1.15 against 1.26 J/m²). The work functions of 41 faces, nearly all of elements, were 0.31 eV off, and 0.11 eV too low on average. Works between other compounds, and the distance, are unchecked. About a fifth of the library was added after this comparison: most of its magnets, ordered alloys and semimetals, every crystal of over 24 atoms, and those with Pr, Nd or a noble gas.", "properties": {"work of separation": {"bar": "missed, with an error in a change of 1.18 J/m², against a bar of 0.45 and 1.44 for predicting no change", "least_change_taken_as_resolved": "1.45 J/m²"}, "contact potential": {"bar": "missed, with an error in a change of 0.41 eV, against a bar of 0.30 and 0.82 for predicting no change", "least_change_taken_as_resolved": "0.45 eV"}}}, "warnings": ["Nothing tests how far the two crystals would react in time, or whether this interface could be grown. Other faces, endings or oxygen contents can give very different values."], "caution": "Some of these results are doubtful; see the notes after them.", "substrate": {"formula": "Cs", "space_group": "Im-3m", "lattice_lengths_A": [6.161, 6.161, 6.161], "face": "(110)", "cells_in_the_ending": 1, "outer_planes_before_relaxing": "Cs, Cs at 4.4 Å", "bare_work_function_eV": 2.15}, "film": {"formula": "PtSe2", "space_group": "P-3m1", "lattice_lengths_A": [3.73, 3.73, 5.346], "face": "(0001)", "cells_in_the_ending": 1, "outer_planes_before_relaxing": "Se, Pt at 1.3 Å, Se at 2.6 Å", "on_the_relaxed_bare_face": "each element's outermost atom lies at a depth of 0.0 Å for Se and 1.4 Å for Pt", "note": "The lattice lengths are the unstrained crystal's, and the bare levels the strained film's.", "bare_work_function_eV": 4.94}, "fit": "7 cells of PtSe₂(0001) on 3 of Cs(110), with [1-100] along [001], in 80.5 Å² and 72 atoms; the film is strained by +0.1% and −4.7% in the plane and +3.9% along its normal", "values": {"work_of_separation_J_per_m2": 0.74, "shortest_distance_across_A": 3.42, "contact_potential_eV": 2.79}, "standard_errors": {"contact_potential_eV": 0.22}, "definitions": {"work_of_separation_J_per_m2": "The energy to part the interface into two relaxed slabs, with the film still strained.", "shortest_distance_across_A": "The shortest distance between an atom of the substrate and one of the film.", "contact_potential_eV": "The film's work function less the substrate's, on the bare faces that join.", "standard_errors": "Rough allowances for tied endings, a field in a slab, charge in r²SCAN's bands or a semimetal's gap on the k-mesh. They aren't statistical, and leave out the method's own error."}, "search": ["the learned potential PET-MAD, with D3's dispersion, relaxed 32 placings, and has a work of separation of 0.84 J/m² for this one", "PtSe₂ ends, before relaxing and in one cell of its face, in Se, Pt at 1.3 Å, Se at 2.6 Å"], "other_endings": [], "bonding": "shortest distance across 3.42 Å (Se–Cs, the film's atom first); contacts within 1.17 times their covalent radii and 0.7 Å of both atoms' shortest: Se–Cs 11.2 per nm² at 3.42–3.76 Å, Pt–Cs 1.2 per nm² at 4.12 Å", "structure": {"cell_A": [[3.557, 5.03, 0.0], [-12.449, 5.03, 0.0], [0.0, 0.0, 38.4]], "symbols": "Cs Cs Cs Cs Cs Cs Cs Cs Cs Se Pt Se Se Pt Se Se Pt Se Se Pt Se Se Pt Se Se Pt Se Se Pt Se Se Pt Se Se Pt Se Se Pt Se Se Pt Se Se Pt Se Se Pt Se Se Pt Se Se Pt Se Se Pt Se Se Pt Se Se Pt Se Se Pt Se Se Pt Se Se Pt Se", "substrate_atoms": 9, "positions_from_the_learned_potential_A": [[-7.11, 5.03, 6.56], [-5.34, 7.55, 10.91], [-7.63, 5.71, 15.33], [-8.89, 10.06, 6.56], [1.78, 2.52, 10.91], [-0.81, 0.91, 15.33], [-1.78, 5.03, 6.56], [-3.56, 2.52, 10.91], [-2.79, 5.31, 15.34], [-10.43, 7.43, 31.84], [-9.48, 5.55, 30.48], [-8.27, 7.25, 29.14], [-10.34, 7.58, 26.36], [-9.39, 5.69, 25.01], [-8.18, 7.39, 23.65], [-10.24, 7.71, 20.85], [-9.28, 5.82, 19.49], [-8.1, 7.56, 18.14], [-1.03, 4.56, 31.84], [-0.08, 2.67, 30.48], [1.13, 4.38, 29.14], [-0.94, 4.71, 26.36], [0.01, 2.81, 25.01], [1.22, 4.52, 23.65], [-0.85, 4.85, 20.8], [0.11, 2.94, 19.48], [1.3, 4.63, 18.12], [-1.29, 0.97, 31.84], [-9.23, 9.14, 30.48], [-11.58, 5.82, 29.14], [-1.19, 1.11, 26.36], [-9.13, 9.28, 25.01], [-11.49, 5.95, 23.65], [-1.1, 1.24, 20.83], [-9.04, 9.42, 19.49], [-11.36, 6.09, 18.14], [-4.08, 6.71, 31.84], [-3.13, 4.83, 30.48], [-1.92, 6.53, 29.14], [-3.98, 6.86, 26.36], [-3.04, 4.97, 25.01], [-1.83, 6.67, 23.65], [-3.87, 6.98, 20.8], [-2.93, 5.12, 19.4], [-1.7, 6.86, 18.08], [-4.33, 3.12, 31.84], [0.17, 6.26, 30.48], [-2.18, 2.94, 29.14], [-4.24, 3.27, 26.36], [-3.29, 1.38, 25.01], [-2.09, 3.08, 23.65], [-4.12, 3.42, 20.79], [-3.18, 1.51, 19.45], [-1.96, 3.19, 18.06], [-7.13, 8.87, 31.84], [-6.18, 6.98, 30.48], [-8.53, 3.66, 29.14], [-7.03, 9.02, 26.36], [-6.08, 7.13, 25.01], [-8.44, 3.8, 23.65], [-6.93, 9.14, 20.85], [-5.99, 7.26, 19.48], [-8.35, 3.91, 18.12], [-7.38, 5.28, 31.84], [-6.43, 3.39, 30.48], [-5.22, 5.1, 29.14], [-7.29, 5.42, 26.36], [-6.34, 3.53, 25.01], [-5.13, 5.23, 23.65], [-7.18, 5.54, 20.83], [-6.23, 3.68, 19.45], [-5.07, 5.39, 18.06]], "relaxed_positions_A": [[-7.11, 5.03, 6.56], [-5.34, 7.55, 10.91], [-7.59, 5.7, 15.32], [-8.89, 10.06, 6.56], [1.78, 2.52, 10.91], [-0.8, 0.9, 15.32], [-1.78, 5.03, 6.56], [-3.56, 2.52, 10.91], [-2.86, 5.18, 15.31], [-10.42, 7.45, 31.82], [-9.47, 5.56, 30.46], [-8.26, 7.27, 29.12], [-10.32, 7.59, 26.35], [-9.37, 5.7, 24.99], [-8.17, 7.4, 23.63], [-10.24, 7.72, 20.87], [-9.27, 5.82, 19.52], [-8.1, 7.56, 18.15], [-1.02, 4.57, 31.82], [-0.07, 2.69, 30.46], [1.14, 4.39, 29.12], [-0.92, 4.72, 26.35], [0.03, 2.83, 24.99], [1.23, 4.53, 23.63], [-0.85, 4.86, 20.81], [0.12, 2.94, 19.51], [1.3, 4.63, 18.13], [-1.27, 0.98, 31.82], [-9.21, 9.15, 30.46], [-11.56, 5.83, 29.12], [-1.18, 1.13, 26.35], [-9.12, 9.3, 24.99], [-11.47, 5.97, 23.63], [-1.1, 1.26, 20.85], [-9.03, 9.43, 19.52], [-11.34, 6.09, 18.15], [-4.07, 6.73, 31.82], [-3.11, 4.84, 30.46], [-1.91, 6.55, 29.12], [-3.97, 6.88, 26.35], [-3.02, 4.98, 24.99], [-1.82, 6.69, 23.63], [-3.86, 6.99, 20.81], [-2.92, 5.12, 19.42], [-1.69, 6.86, 18.08], [-4.32, 3.13, 31.82], [0.19, 6.28, 30.46], [-2.16, 2.96, 29.12], [-4.23, 3.28, 26.35], [-3.28, 1.39, 24.99], [-2.07, 3.09, 23.63], [-4.12, 3.43, 20.8], [-3.18, 1.52, 19.48], [-1.95, 3.19, 18.07], [-7.12, 8.88, 31.82], [-6.16, 7.0, 30.46], [-8.51, 3.67, 29.12], [-7.02, 9.03, 26.35], [-6.07, 7.14, 24.99], [-8.42, 3.81, 23.63], [-6.92, 9.15, 20.87], [-5.99, 7.26, 19.51], [-8.35, 3.91, 18.13], [-7.37, 5.29, 31.82], [-6.42, 3.4, 30.46], [-5.21, 5.11, 29.12], [-7.27, 5.44, 26.35], [-6.33, 3.55, 24.99], [-5.12, 5.25, 23.63], [-7.17, 5.55, 20.85], [-6.23, 3.68, 19.48], [-5.06, 5.39, 18.07]], "largest_force_eV_per_A": 0.054}, "notes_on_the_results": {"warnings": ["PtSe₂ has few states at its Fermi level, which its faces, strain or doping can therefore move, and it's calculated without spin–orbit coupling. On this k-mesh its slab shows a gap of 0.45 eV, within which that level is unsure, and the standard errors allow half of it.", "The joined cell has rearranged, moving an atom of Cs in Cs by 1.2 Å, and another search could end elsewhere.", "The calculated cell of PtSe₂ differs in shape from its measured one by over 5%, so the fit and the strains may not be the real crystal's."]}, "run_times": ["structure search with the learned potential PET-MAD and D3 (72 atoms): 118 s on 16 vCPUs (AMD EPYC).", "r²SCAN+rVV10 relaxation of a slab in our DFT code, 2 runs (9 to 72 atoms): 46 to 950 s each on 16 vCPUs (Intel Xeon).", "r²SCAN+rVV10 single point of a slab in our DFT code (72 atoms): 1,292 s on 60 vCPUs (Intel Xeon).", "r²SCAN+rVV10 single point of a slab in our DFT code (9 atoms): 95 s on 16 vCPUs (Intel Xeon).", "r²SCAN+rVV10 relaxation of a slab in our DFT code (63 atoms): 138 s on 16 vCPUs (Intel Xeon).", "r²SCAN+rVV10 single point of a slab in our DFT code (63 atoms): 525 s on 16 vCPUs (Intel Xeon)."]}